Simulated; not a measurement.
{"step": "Al(dmap)(CH3)2* → Al(CH3)2* + dmap*", "covered_by": "dmap*, 4 in the cell, or 2.4 a nm²", "abbreviations": {"dmap": "1-dimethylamino-2-propoxide, C5H12NO"}, "face": "NiAl(110)", "about": "Part of a network of reactions for the thermal atomic layer deposition of NiAl on itself. The slab was cut from the crystal at rev-vdW-DF2's lattice (a = 2.881 Å), and is 6.2 Å thick, with its lowest 50% of atoms held and Al and Ni outermost. In rev-vdW-DF2 it had the lowest surface energy of 8 endings of 5 low-index faces that aren't polar, each in its smallest cell, at chemical potentials midway between those of the film's equilibria with its two neighbouring solids. In rev-vdW-DF2's tests of this slab with Cl, CO and an adatom, a finer k-mesh than the energies' moved an energy of adsorption by up to 0.02 eV (1.2%), a wider cell (where the site was the same) by 0.01 eV (1.1%), and more held layers by 0.04 eV (2.9%), where the percentages are of those energies' mean size.", "method": "Plane-wave PAW DFT in our DFT code. rev-vdW-DF2 made the structures and vibrations, from starts that learned potentials proposed, and r²SCAN+rVV10, optB88-vdW and RPBE are single points on those structures. optB88-vdW is close kin to rev-vdW-DF2, so their agreement shows little. RPBE has no dispersion, so it binds large fragments too weakly, to the slab and to each other. A star marks what is adsorbed. Energies are electronic, with no zero-point energy unless they say so. PET-MAD ran with D3 dispersion. The slab is Al56Ni56, with its lowest 56 atoms held, in a cell of 1.64 nm² by 27.5 Å, with a dipole correction. Its k-mesh is 2×2 shifted for structures and 3×3 for energies, which are extrapolated from a Gaussian smearing of 0.2 eV. Each energy had a search for lower electronic states. rev-vdW-DF2's also tested for a magnet, and the other methods have spin only where it found one. In a bond or a structure the slab's atoms are marked (s) and the layer's (l), and z is from the slab's highest atom under the layer alone. Atoms count as bonded within 1.22 times the sum of their covalent radii plus 0.1 Å, and hollows of different stacking aren't told apart. Wavenumbers are with the slab held still, so by the reduced mass the stretch of a bond to one of its atoms is too low, by up to about half where that atom is much the lighter. The layer is held still too, so the stretch of a heavy atom's bond to one of its light atoms can be several times too low. The layer's copies are spectators, and whatever the equation names is added to them. Every structure has that same count, which stay whole on the slab but are arranged anew, and its energy is taken against the layer alone, as its own search arranged it, which needn't be the lowest way. What is added can squeeze the spectators into the rest of a small cell, which can cost more than on a wide face at this coverage. Only a metal atom that is added, bare or in a complex, may bond to spectators, and not if one of its ligands is their like. Any other bond to one counts as another species, and so as another step. Whether such a layer would form, or last at a process's temperature, isn't tested here. Each reactant and product is at its lowest found, in a cell of its own with the whole layer.", "the_layer_alone_in_rev-vdW-DF2": {"copies_by_their_bonds": {"N to 1 Al; O to 1 Al and 1 Ni": 2, "N to 1 Al; O to 1 Al": 1, "O to 2 Al": 1}}, "search": "The learned potential PET-MAD began 32 scans, tried tops in 80 further arrangements of the spectators, and refined the lowest. DFT tried 2 of its lowest paths, and a lower one may exist. Moves between sites, of the spectators too, are taken to be faster than the step.", "known_errors": ["Against 15 barriers of small molecules on Ru, Rh, Ir and NiAl, derived from measurements (three are those of functionals that match molecular beams, one of them RPBE), the mean absolute error was 0.41 eV (46% of the mean size) in rev-vdW-DF2, 0.50 (55%) in r²SCAN+rVV10, 0.35 (39%) in optB88-vdW and 0.16 (18%) in RPBE. On average rev-vdW-DF2 put the 7 from the gas 0.56 eV (77%) too low, the 5 splittings on the surface 0.29 eV (31%) too low and the 3 recombinations 0.28 eV (22%) too high. In rev-vdW-DF2, 29 differences between them of over 0.2 eV (0.87 on average) were 58% off, and 86% had the right sign. So rev-vdW-DF2 missed our pass mark (0.2 eV and 25%, with differences under 50% off and 85% right in sign). RPBE met it. Trends between faces are barely tested. No measured case had a halogen, a precursor or a large ligand, or was on Mo or a silicide.", "In all 26 whole reactions that were checked against tabulated enthalpies (of metal halides, carbonyls and RuO₄), all four methods put the way from the gaseous precursor to the film too far uphill, by a mean 1.6 to 1.9 eV a molecule (47% to 57% of the mean size). Their spread doesn't show this error, and how it's shared among the steps is unknown.", "That check is of clean faces. Among spectators only two values were checked, water's binding among O on Ru and CO's barrier to burning among O on Rh (with 0.44 of a layer, against the measured 0.5), and the mean absolute error was 0.18 eV (20% of the mean size) in rev-vdW-DF2, 0.33 (37%) in r²SCAN+rVV10, 0.18 (21%) in optB88-vdW and 0.27 (30%) in RPBE. These are too few for a pass.", "A lower arrangement may exist. A fragment that is no step's reactant has seldom had such a start.", "Of 161 random states and tops on covered faces, a search twice as long from another seed found one lower by over 0.1 eV for 29 (18%), by 1.12 eV at most, and only a higher one for 25. It found one for 1 of the 2 that had none.", "In 14 random cases with no spin in the narrower cells, VASP's r²SCAN+rVV10 gave the saddles' heights over their two ends within 0.008 eV of this program's on average (1.0% of their mean size), and 0.04 eV at worst."], "outcome": "The top is a saddle that was converged on DFT's forces, with a negative curvature along its mode. DFT relaxations from its two sides gave the structures before and after it. Those could stop at 0.05 eV/Å, so either may be a shelf and no true minimum.", "top_above_the_reactants_eV": {"covered": {"rev-vdW-DF2": 1.8, "r²SCAN+rVV10": 1.64, "optB88-vdW": 1.76, "RPBE": 2.92, "range": "1.28 eV, 63% of their mean size (0.16 eV without RPBE)"}, "clean": {"r²SCAN+rVV10": 1.27, "optB88-vdW": 1.33, "RPBE": 1.08}}, "top_above_the_free_molecule_eV": {"covered": {"rev-vdW-DF2": 1.27, "r²SCAN+rVV10": 1.07, "optB88-vdW": 1.01, "RPBE": 3.21, "range": "2.20 eV, 134% of their mean size (0.26 eV without RPBE)", "signs": "agree"}, "clean": {"r²SCAN+rVV10": -0.27, "optB88-vdW": -0.24, "RPBE": 1.31}}, "rise_of_the_top_from_the_clean_face_eV": {"r²SCAN+rVV10": 1.34, "optB88-vdW": 1.25, "RPBE": 1.9, "signs": "agree"}, "rates": {"about": "By transition-state theory, at kT/h over the highest in free energy of the top and the two sides, with no tunnelling, diffusion or count of equivalent paths. Where two fragments meet, a constant is per site, and is to be multiplied by both coverages. The adsorbate's atoms vibrate harmonically on a rigid slab, with imaginary modes and those under 50 cm⁻¹ raised to that, which understates the entropy of what is loosely bound. They leave out the layer's own vibrations and the entropy of its arrangements. The products apart have no energy here, so no rise to them is counted.", "°C": [200, 300, 400], "forward": {"rev-vdW-DF2_zero_point_change_to_the_top_eV": -0.03, "rev-vdW-DF2_prefactor_over_the_top_at_300_°C_per_s": "2.3e+11", "log10_rate_constant_per_s": {"rev-vdW-DF2": [-7.4, -4.2, -1.8], "r²SCAN+rVV10": [-5.7, -2.8, -0.6], "optB88-vdW": [-7.0, -3.8, -1.6], "RPBE": [-19.4, -14.1, -10.3], "range": [13.7, 11.3, 9.7], "range_without_RPBE": [1.7, 1.4, 1.2]}}, "from_the_gas": {"about": "Of an ideal gas that is trapped at every collision, and then either leaves or takes this step, on 15 sites a nm². It assumes a free way to where the path begins, which may be a ready hole in the layer, so the real chance may be orders of magnitude lower.", "collisions_per_site_and_s_at_10_Pa": [6400.0, 5800.0, 5400.0], "log10_chance_per_collision_if_the_way_in_is_free": {"rev-vdW-DF2": [-20.2, -17.6, -15.8], "r²SCAN+rVV10": [-18.0, -15.9, -14.3], "optB88-vdW": [-17.4, -15.3, -13.9], "RPBE": [-40.8, -34.7, -30.3], "range": [23.4, 19.4, 16.4], "range_without_RPBE": [2.8, 2.3, 1.9]}}}, "in_rev-vdW-DF2": {"apart": {"Al(dmap)(CH3)2*": "it lies clear of the slab", "dmap*": "O to 1 Al"}, "along_the_path": {"before": {"eV_against_the_top_on_the_structures_mesh": -0.41, "parting_Al1–O16_Å": 1.91, "bonded": "Al to 2 Al and 1 Ni; O to 1 Al"}, "top": {"eV_against_the_top_on_the_structures_mesh": 0.0, "parting_Al1–O16_Å": 2.83, "bonded": "Al to 1 Al and 1 Ni; O to 1 Al"}, "after": {"eV_against_the_top_on_the_structures_mesh": -0.11, "parting_Al1–O16_Å": 3.87, "bonded": "Al to 2 Al and 2 Ni; O to 1 Al"}}, "at_the_top": {"bonds_to_the_slab_Å": {"Al1–Ni(s)": [2.41], "Al1–Al(s)": [2.91], "O16–Al(s)": [1.79]}, "own_bonds_Å": {"Al1–C2": 1.99, "Al1–C6": 2.0, "C10–C14": 1.52, "C14–O16": 1.42, "C14–C17": 1.54, "C17–N20": 1.46, "N20–C21": 1.45, "N20–C25": 1.45}, "bader_charge_e": -0.33, "bader_charges_e": {"Al1": 2.0, "C2": -0.71, "C6": -0.68, "C10": 0.01, "C14": 0.54, "O16": -1.34, "C17": 0.34, "N20": -0.96, "C21": 0.35, "C25": 0.34}, "work_function_eV": {"the_layer_alone": 2.76, "with_it": 3.39}, "wavenumbers_cm-1": "88i 57 60 91 100 104 109 120 129 137 158 161 194 208 224 238 239 251 264 279 311 350 369 413 450 513 548 576 578 585 621 665 710 840 859 903 966 1027 1036 1060 1079 1086 1120 1134 1143 1145 1187 1256 1263 1294 1318 1337 1358 1386 1390 1396 1400 1412 1417 1422 1426 1433 1436 1442 1452 1460 2796 2821 2835 2847 2907 2914 2919 2957 2958 2990 2997 3004 3008 3009 3015 3025 3037 3080", "to_the_nearest_spectators_Å": ["H9–H(l) 2.08", "H12–H(l) 2.08", "H4–O(l) 2.15"], "structure_Å": "Al1 0.00 0.00 1.69; C2 0.37 -1.60 2.81; H3 0.34 -1.28 3.86; H4 -0.40 -2.37 2.66; H5 1.34 -2.06 2.61; C6 -1.20 1.10 2.86; H7 -1.63 2.03 2.48; H8 -0.76 1.27 3.85; H9 -2.05 0.40 3.00; C10 3.29 1.67 3.22; H11 2.28 1.66 3.65; H12 3.28 2.28 2.31; H13 3.96 2.12 3.97; C14 3.68 0.26 2.85; H15 4.73 0.24 2.48; O16 2.83 -0.20 1.82; C17 3.54 -0.68 4.06; H18 2.46 -0.86 4.20; H19 4.00 -1.66 3.82; N20 4.04 -0.13 5.32; C21 3.53 -0.85 6.47; H22 2.43 -0.86 6.45; H23 3.88 -1.90 6.52; H24 3.86 -0.34 7.40; C25 5.49 0.00 5.37; H26 6.01 -0.98 5.42; H27 5.78 0.58 6.26; H28 5.85 0.54 4.49; Al(s) 0.58 -1.85 -0.48; Ni(s) 0.57 0.63 -0.57; Al(s) 2.93 -0.12 0.04; H(l) -3.97 0.40 3.80; H(l) 3.77 4.21 2.92; O(l) -1.65 -3.91 1.83"}}, "notes": ["Al(CH3)2* is bonded to a spectator, which the reactant and the top weren't allowed to be. So the two sides aren't alike, and no energy or rate is taken from the products.", "Al(dmap)(CH3)2* is bound differently on the clean face (Al to 2 Al and 1 Ni; O to 1 Al; N to 1 Al), so the two faces' values are of unlike states.", "In RPBE the reactant lies above the free molecule at this structure, so barriers and rates from that state mean little there."], "run_times": ["a search for a fragment's layers with the learned potential PET-MAD (283 atoms): 6,608 s on 16 vCPUs (AMD EPYC).", "anneals by molecular dynamics, and relaxations with a learned potential, and not DFT (188 atoms): 114 s on one shared H100.", "relaxations with a learned potential, and not DFT (188 atoms): 2 s on one shared H100.", "rev-vdW-DF2 relaxation of a slab in our DFT code, 5 runs (188 atoms): 220 to 555 s each on 16 vCPUs (AMD EPYC).", "rev-vdW-DF2 single point on a slab in our DFT code, with a search for lower electronic states, 2 runs (188 atoms): 56 to 491 s each on 16 vCPUs (AMD EPYC).", "a search for a fragment's poses with the learned potential PET-MAD (140 atoms): 1,595 s on 16 vCPUs (AMD EPYC).", "a search for a step's saddles with the learned potential PET-MAD, 2 runs (140 to 216 atoms): 3,851 to 8,807 s each on 16 vCPUs (AMD EPYC, Intel Xeon).", "a search for a fragment's poses among spectators with the learned potential PET-MAD (216 atoms): 1,773 s on 16 vCPUs (AMD EPYC).", "rev-vdW-DF2 search for a saddle and its ends in our DFT code, with the learned potential PET-MAD choosing the steps (216 atoms): 3,189 s on 16 vCPUs (Intel Xeon).", "r²SCAN+rVV10 single point on a slab in our DFT code, with a search for lower electronic states (188 atoms): 586 s on 16 vCPUs (AMD EPYC).", "optB88-vdW single point on a slab in our DFT code, with a search for lower electronic states (188 atoms): 96 s on 16 vCPUs (AMD EPYC).", "RPBE single point on a slab in our DFT code, with a search for lower electronic states (188 atoms): 74 s on 16 vCPUs (AMD EPYC).", "rev-vdW-DF2 single point on a slab in our DFT code, with a search for lower electronic states (216 atoms): 290 s on 32 vCPUs (AMD EPYC).", "r²SCAN+rVV10 single point on a slab in our DFT code, with a search for lower electronic states (216 atoms): 241 s on 32 vCPUs (AMD EPYC).", "optB88-vdW single point on a slab in our DFT code, with a search for lower electronic states (216 atoms): 114 s on 32 vCPUs (Intel Xeon).", "RPBE single point on a slab in our DFT code, with a search for lower electronic states (216 atoms): 43 s on 32 vCPUs (AMD EPYC).", "rev-vdW-DF2 force constants of an adsorbate by finite differences in our DFT code, 5 runs (216 atoms): 980 to 2,923 s each on 16 vCPUs (AMD EPYC, Intel Xeon)."]}